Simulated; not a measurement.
{"formula": "Ba4AgSn3O12", "space_group": "Im-3m", "property": "orbital make-up of the electronic states", "method": {"name": "r²SCAN, with Löwdin's projections of the states", "program": "our DFT code", "known_error": "In our tests on 61 crystals, our DFT code and VASP agreed within 0.05 eV on a centre and 1 point on a share nine times in ten, but another choice of orbitals often changes a share by 10 to 60% of itself, and typically moves a centre by 0.1 eV, or by 0.3 for an early metal's d and 0.7 for a metal's p."}, "notes": ["Our DFT code projects the states on free atoms' orbitals, made orthogonal by Löwdin's method, and our own script averages over energy, so counts and shares are approximate.", "A shell's centre is the mean energy of the middle 80% of its filled states, over all its element's atoms, and its marks are the means around their 10% and 90% points. Its count includes its share of the bonds, so a formally empty shell has one too.", "What a shell has below the lowest energy that is counted, as in the 2s bands of N, O and F, is left out, so its count can be short.", "Energies are from the Fermi level, and states are counted down to −12 eV, or −17 for Ba 5p and Sn 5s. A shell may have gaps between its marks, so its centre is a mean and needn't be a level. Weight in a distant band can pull a mark far out, and the centre too.", "Densities of states are of both spins, and are converged to about 5%, except beside narrow peaks and in dips. Those at the Fermi level are averaged over about 0.1 eV, so beside a steep edge they take in its tail.", "The rest of the states lies in shells that aren't named, such as most elements' outer s, or in no orbital, as between the atoms. Most metals' empty p shells aren't projected on, so their neighbours' counts and shares take in part of that weight.", "The empty d shell of Ba is projected on for the shares, and not for the counts.", "The d shell of Ba is wide enough to take in part of the neighbours' states, so its weight at the Fermi level can be too high.", "These states are calculated without spin–orbit coupling, which would split Ba 5p and Sn 5p.", "The remaining notes are on the crystal's structure and ground state.", "Without a U, r²SCAN can turn an insulating oxide or halide with moments into a metal.", "r²SCAN can give a metal moments that are too large, or that the real one lacks, and can choose the wrong order."], "caution": "The crystal's structure or ground state is in some doubt; see the notes after the results.", "structure": {"cell": {"a": 8.275}, "sites": [["Ag", "2a", 0, 0, 0], ["Ba", "8c", 0.25, 0.25, 0.25], ["Sn", "6b", 0, 0.5, 0.5], ["O", "12d", 0.25, 0, 0.5], ["O", "12e", 0.2534, 0, 0]], "relaxed_in": "r²SCAN", "starting_structure": "a calculated one from the Alexandria database"}, "values": {"filled_shells": {"Ag 4d": {"electrons_per_atom": 8.9, "centre_eV": -4.95, "lower_mark_eV": -6.4, "upper_mark_eV": -1.7}, "Ba 5p": {"electrons_per_atom": 5.9, "centre_eV": -10.74, "lower_mark_eV": -11.0, "upper_mark_eV": -9.7}, "Sn 5s": {"electrons_per_atom": 0.6, "centre_eV": -7.13, "lower_mark_eV": -8.2, "upper_mark_eV": -4.3}, "Sn 5p": {"electrons_per_atom": 0.9, "centre_eV": -4.43, "lower_mark_eV": -7.5, "upper_mark_eV": -2.0}, "O 2p": {"electrons_per_atom": 5.2, "centre_eV": -2.23, "lower_mark_eV": -5.6, "upper_mark_eV": -0.9}}, "states_at_the_fermi_level_per_eV_per_atom": 0.058, "mean_states_per_eV_per_atom_in_ranges_from_the_fermi_level": {"−1.5 to 0 eV": 0.77, "−0.3 to 0 eV": 0.12, "0 to 0.3 eV": 0.17, "0 to 1.5 eV": 0.1}, "shares_at_the_fermi_level_percent": {"O 2p": 63, "Ag 4d": 25, "Sn 5p": 3, "Sn 5s": 3, "the rest": 6}, "states_at_the_fermi_level_per_eV_per_atom_of_its_element": {"Ag 4d": 0.29, "Ba 5d": 0.001, "Sn 5s": 0.01, "Sn 5p": 0.01, "O 2p": 0.06}}, "ground_state": {"method": "r²SCAN", "program": "our DFT code", "energy_above_hull_meV_per_atom": 84, "magnetic_order": "antiferromagnetic"}, "notes_on_the_results": {"notes": ["Within 1.5 eV of the Fermi level the density of states, per eV and atom and averaged over about 0.1 eV, is highest (1.47) at the lower end of that range. Within 1.5 eV of the Fermi level it is lowest (0.000) at the upper end of that range.", "The remaining notes are on the crystal's structure and ground state.", "A distortion to a lower symmetry strains the crystal by up to 0.9% and shifts atoms by up to 0.05 Å, which is averaged out in the structure that is given."]}, "run_times": {"this_property": ["Our DFT code, r²SCAN single point with density of states, 2 runs (40 atoms, 5×5×5 k-mesh, 8×8×8 k-mesh for the density of states, spin-polarised): 2.1 to 2.2 min each on 16 vCPUs (Intel Xeon).", "Of these, the runs added for the analysis of the shells (methods run: r²SCAN) used 34 vCPU-minutes.", "Of these, the runs added for the analysis of the Fermi level (methods run: r²SCAN) used 35 vCPU-minutes.", "A calculation may also rest on runs that weren't added for it."]}}